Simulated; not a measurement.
{"formula": "Sc6Ni16Si7", "space_group": "Fm-3m", "property": "orbital make-up of the electronic states", "method": {"name": "r²SCAN, with Löwdin's projections of the states", "program": "our DFT code", "known_error": "In our tests on 61 crystals, our DFT code and VASP agreed within 0.05 eV on a centre and 1 point on a share nine times in ten, but another choice of orbitals often changes a share by 10 to 60% of itself, and typically moves a centre by 0.1 eV, or by 0.3 for an early metal's d and 0.7 for a metal's p."}, "notes": ["Our DFT code projects the states on free atoms' orbitals, made orthogonal by Löwdin's method, and our own script averages over energy, so counts and shares are approximate.", "A shell's centre is the mean energy of the middle 80% of its filled states, over all its element's atoms, and its marks are the means around their 10% and 90% points. Its count includes its share of the bonds, so a formally empty shell has one too.", "Energies are from the Fermi level, and states are counted down to −12 eV, or −17 for Sc 3d and Si 3p. A shell may have gaps between its marks, so its centre is a mean and needn't be a level. Weight in a distant band can pull a mark far out, and the centre too.", "Densities of states are of both spins, and are converged to about 5%, except beside narrow peaks and in dips. Those at the Fermi level are averaged over about 0.1 eV, so beside a steep edge they take in its tail.", "The rest of the states lies in shells that aren't named, such as most elements' outer s, or in no orbital, as between the atoms. Most metals' empty p shells aren't projected on, so their neighbours' counts and shares take in part of that weight.", "The d shell of Sc is wide enough to take in part of the neighbours' states, so its weight in the filled states and at the Fermi level can be too high."], "caution": "The crystal's structure or ground state is in some doubt; see the notes after the results.", "values": {"filled_shells": {"Sc 3d": {"electrons_per_atom": 1.9, "centre_eV": -2.32, "lower_mark_eV": -6.2, "upper_mark_eV": -0.3}, "Ni 3d": {"electrons_per_atom": 8.9, "centre_eV": -2.27, "lower_mark_eV": -4.0, "upper_mark_eV": -1.0}, "Si 3p": {"electrons_per_atom": 3.3, "centre_eV": -4.24, "lower_mark_eV": -6.3, "upper_mark_eV": -1.1}}, "states_at_the_fermi_level_per_eV_per_atom": 0.66, "mean_states_per_eV_per_atom_in_ranges_from_the_fermi_level": {"−1.5 to 0 eV": 0.94, "−0.3 to 0 eV": 0.66, "0 to 0.3 eV": 0.6, "0 to 1.5 eV": 0.46}, "shares_at_the_fermi_level_percent": {"Ni 3d": 51, "Sc 3d": 23, "Si 3p": 13, "the rest": 14}, "states_at_the_fermi_level_per_eV_per_atom_of_its_element": {"Sc 3d": 0.72, "Ni 3d": 0.6, "Si 3p": 0.34}}, "structure": {"cell": {"a": 11.354}, "sites": [["Sc", "24e", 0.2883, 0, 0], ["Ni", "32f", 0.1195, 0.1195, 0.1195], ["Ni", "32f", 0.3309, 0.3309, 0.3309], ["Si", "4a", 0, 0, 0], ["Si", "24d", 0, 0.25, 0.25]], "relaxed_in": "r²SCAN", "starting_structure": "a calculated one from the Materials Project"}, "ground_state": {"method": "r²SCAN", "program": "our DFT code", "energy_above_hull_meV_per_atom": 0, "magnetic_order": "ferromagnetic", "kind_of_order_is_decided_in_this_method": false}, "notes_on_the_results": {"notes": ["Within 1.5 eV of the Fermi level the density of states, per eV and atom and averaged over about 0.1 eV, is highest (2.39) at the lower end of that range. Within 1.5 eV of the Fermi level it is lowest (0.29) at +1.00 eV.", "The remaining notes are on the crystal's structure and ground state.", "The magnetic order is undecided, since the lowest states are too close to rank with confidence. DFT often gives a metal weak moments that the real one lacks, so this one's may not be real."]}, "run_times": {"this_property": ["Our DFT code, r²SCAN single point with density of states (29 atoms, 6×6×6 k-mesh, 10×10×10 k-mesh for the density of states, spin-polarised): 2.2 min on 16 vCPUs (AMD EPYC)."]}}